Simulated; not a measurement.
{"formula": "TaN", "space_group": "I4_1md", "property": "elastic stiffness", "method": {"name": "r²SCAN, from the stresses under strains of about 1% with the atoms relaxed, at 0 K", "program": "dft", "known_error": "In our tests of r²SCAN on semiconductors and insulators without moments, the bulk modulus was typically 6% from the measured one (167 crystals), and the shear modulus 4%, mostly too high (57)."}, "notes": ["The constants are the independent ones, in Voigt's notation, with x along a and y in the plane of a and b.", "The first three moduli are a polycrystal's, as Hill's means of Reuss's and Voigt's bounds, and they give the sound speeds and the Debye temperature. The hydrostatic bulk modulus is a single crystal's, in the limit of zero pressure. The minimum conductivity is Cahill's estimate of what vibrations alone would carry in the same solid fully disordered, at high temperature, and isn't the crystal's.", "An elastically stable crystal can still have unstable vibrations.", "The values leave out spin–orbit coupling.", "The remaining notes are on the crystal's structure and ground state.", "With spin–orbit coupling a gap in r²SCAN is usually too narrow, so it needn't be nearer the real one than the gap without."], "structure": {"cell": {"a": 2.901, "c": 10.239}, "sites": [["Ta", "4a", 0, 0, 0], ["N", "4a", 0, 0, 0.4185]], "relaxed_in": "r²SCAN", "starting_structure": "a calculated one from the Alexandria database"}, "values": {"bulk_modulus_GPa": 359, "shear_modulus_GPa": 270, "young_modulus_GPa": 648, "poisson_ratio": 0.2, "elastically_stable": true, "elastic_constants_GPa": {"C11": 782, "C12": 166, "C13": 157, "C33": 709, "C44": 248, "C66": 262}, "density_g_per_cm3": 15.0, "hydrostatic_bulk_modulus_GPa": 358, "bulk_modulus_bounds_GPa": [358, 359], "shear_modulus_bounds_GPa": [269, 271], "universal_anisotropy_index": 0.04, "bulk_over_shear_modulus": 1.33, "young_moduli_along_x_y_z_GPa": [724, 724, 657], "linear_compressibilities_along_x_y_z_per_TPa": [0.89, 0.89, 1.02], "longitudinal_sound_speed_km_per_s": 6.92, "transverse_sound_speed_km_per_s": 4.24, "mean_sound_speed_km_per_s": 4.68, "debye_temperature_K": 631, "minimum_lattice_thermal_conductivity_W_per_m_K": 1.8}, "measured": ["Measured on TaN (hcp): Young's modulus 575.6 GPa.", "Measured on TaN (ε, P-62m): Young's modulus 575.65 GPa (293 K).", "Measured on TaN (P-6m2): bulk modulus 351 GPa (powder, in situ high-pressure X-ray diffraction).", "Measured on TaN (phase not stated): bulk modulus 288 GPa.", "Measured on TaN (hexagonal): density 14.36 g/cm³ (X-ray density).", "Measured on TaN (ε, hexagonal, P-62m): density 14.3 g/cm³.", "Measured on TaN (hexagonal, P-62m): density 14.36 g/cm³ (theoretical (X-ray) density)."], "ground_state": {"method": "r²SCAN", "program": "dft", "energy_above_hull_meV_per_atom": 60, "magnetic_order": "none"}, "notes_on_the_results": {"notes": ["The remaining notes are on the crystal's structure and ground state.", "The crystal lies 60 meV per atom above another structure of this formula, a measured one (COD 2106407) in space group P-62m.", "At its size, the gap in r²SCAN is typically 20 to 40% too narrow, by our tests, and can be under half the real one."]}, "run_times": {"this_property": ["r²SCAN relaxation in a fixed cell for the elastic constants, 2 runs (4 atoms, 1,125 k-points, 3 steps): 4 to 5 s each on 16 vCPUs (AMD EPYC).", "r²SCAN relaxation in a fixed cell for the elastic constants, 2 runs (4 atoms, 1,125 k-points, 3 steps): 22 to 25 s each on 4 vCPUs (Intel Xeon).", "Together these used 5.5 vCPU-minutes."]}}